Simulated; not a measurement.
{"fragment": "CH3NH2", "formula": "CH5N", "face": "TaSi₂(10-12)", "about": "Part of a network of reactions for the thermal atomic layer deposition of TaSi2 on itself. The slab was cut from the crystal at rev-vdW-DF2's lattice (a = 4.800, c = 6.586 Å), and is 7.6 Å thick, with its lowest 52% of atoms held and Si outermost. In rev-vdW-DF2 it had the lowest surface energy of 24 endings of 6 low-index faces that aren't polar, each in its smallest cell, at chemical potentials midway between those of the film's equilibria with its two neighbouring solids. In rev-vdW-DF2's tests of this slab with Cl, CO and an adatom, a finer k-mesh than the energies' moved an energy of adsorption by up to 0.009 eV (0.6%), a wider cell (where the site was the same) by 0.01 eV (0.7%), and more held layers by 0.06 eV (3.8%), where the percentages are of those energies' mean size.", "method": "Plane-wave PAW DFT. rev-vdW-DF2 made the structures and vibrations, from starts that learned potentials proposed, and r²SCAN+rVV10, optB88-vdW and RPBE are single points on those structures. optB88-vdW is close kin to rev-vdW-DF2, so their agreement shows little, and RPBE has no dispersion, so it binds large fragments too weakly. A star marks what is adsorbed. Each fragment is alone in its cell on a clean face, where a film that grows is crowded and rough. Energies are electronic, with no zero-point energy unless they say so. The slab is Ta27Si60, with its lowest 45 atoms held, in a cell of 1.53 nm² by 25 Å, with a dipole correction. Its k-mesh is 2×2 shifted for structures and 3×3 shifted for energies, which are extrapolated from a Gaussian smearing of 0.2 eV. Each energy had a search for lower electronic states. rev-vdW-DF2's also tested for a magnet, and the other methods have spin only where it found one. Free molecules and solids were relaxed in rev-vdW-DF2 too, in cells and meshes of their own, and each method has one cutoff for them and the slab. Atoms count as bonded within 1.22 times the sum of their covalent radii plus 0.1 Å, and hollows of different stacking aren't told apart. Wavenumbers are with the slab held still, so by the reduced mass the stretch of a bond to one of its atoms is too low, by up to about half where that atom is much the lighter.", "search": "The learned potential PET-MAD relaxed 40 starts, which were made by docking it at random sites. It then tried 16 changes to the lowest. Another learned potential relaxed 96 more starts. DFT relaxed 5 of the proposed structures.", "known_errors": ["Against 9 binding energies of H, O and small molecules on Ru, Rh and Ir, derived from measurements, the mean absolute error was 0.33 eV (29% of the mean size) in rev-vdW-DF2, 0.49 (43%) in r²SCAN+rVV10, 0.33 (29%) in optB88-vdW and 0.29 (25%) in RPBE. In rev-vdW-DF2, all of them were too strong. RPBE's error is mostly that of NH₃ and two alkanes, which it binds too weakly or not at all. In rev-vdW-DF2, 7 differences between them of over 0.2 eV (0.61 on average) were 25% off, and 100% had the right sign. So rev-vdW-DF2 missed our pass mark (0.2 eV and 25%, with differences under 50% off and 85% right in sign). Trends between faces are barely tested. No measured case had a halogen, a precursor or a large ligand, or was on Mo or a compound.", "A random 75 early fragments were searched again, about three times as hard and from another seed. In rev-vdW-DF2 that found a state over 0.1 eV lower (3% of a mean formation energy) in 6 of them, by at most 0.8 eV. The larger ones among them had had about 50 to 65 starts on PET-MAD, where later ones have 112."], "adsorption_energy_eV": {"reaction": "CH3NH2(g) → CH3NH2*", "rev-vdW-DF2": -1.04, "r²SCAN+rVV10": -1.13, "optB88-vdW": -1.04, "RPBE": -0.43, "range": "0.70 eV, 77% of their mean size (0.09 eV without RPBE)", "signs": "agree"}, "formation_energy_eV": {"reaction": "CH4(g) + NH3(g) → CH3NH2* + H2(g)", "rev-vdW-DF2": 0.0, "r²SCAN+rVV10": 0.02, "optB88-vdW": -0.02, "RPBE": 0.73, "range": "0.75 eV, 390% of their mean size (0.04 eV without RPBE)", "signs": "too near zero to tell"}, "desorption": {"about": "Whole, by detailed balance with an ideal gas, assuming that every collision sticks with no barrier, on 15 sites a nm². It may react sooner. The adsorbate's atoms vibrate harmonically on a rigid slab, with imaginary modes and those under 50 cm⁻¹ raised to that, which understates the entropy of what is loosely bound.", "°C": [200, 300, 400], "rev-vdW-DF2_zero_point_change_on_adsorbing_eV": 0.09, "free_energy_of_adsorption_at_10_Pa_eV": {"rev-vdW-DF2": [0.25, 0.5, 0.75], "r²SCAN+rVV10": [0.16, 0.41, 0.66], "optB88-vdW": [0.25, 0.5, 0.75]}, "log10_rate_constant_per_s": {"rev-vdW-DF2": [6.8, 8.5, 9.7], "r²SCAN+rVV10": [5.9, 7.8, 9.1], "optB88-vdW": [6.8, 8.5, 9.7], "range": [0.9, 0.7, 0.6]}, "unbound_at_this_structure_or_too_weakly_bound_for_a_rate_in": ["RPBE"]}, "in_rev-vdW-DF2": {"bonded": "N to 1 Ta", "bonds_to_the_slab_Å": {"N5–Ta(s)": [2.38]}, "own_bonds_Å": {"C1–H2": 1.1, "C1–H3": 1.1, "C1–H4": 1.1, "C1–N5": 1.48, "N5–H6": 1.02, "N5–H7": 1.03}, "bader_charge_e": 0.04, "bader_charges_e": {"C1": 0.29, "H2": 0.01, "H3": 0.03, "H4": 0.03, "N5": -1.05, "H6": 0.36, "H7": 0.37}, "work_function_eV": {"clean": 4.94, "with_it": 4.28}, "d_band_centre_of_the_bonded_atoms_when_clean_eV": 0.62, "largest_move_of_a_slab_atom_Å": 0.15, "wavenumbers_cm-1": "80 109 127 206 228 331 557 963 970 1008 1186 1285 1391 1438 1443 1566 2934 3008 3017 3325 3392", "poses_and_their_eV_above_it_on_the_structures_mesh": [["N to 1 Ta", 0.0], ["N to 1 Si", 0.03], ["N to 1 Si", 0.09], ["N to 1 Ta", 0.09]], "structure_Å": "C1 0.00 0.00 2.56; H2 -0.24 0.04 3.64; H3 0.47 0.94 2.26; H4 0.71 -0.82 2.37; N5 -1.22 -0.23 1.75; H6 -1.67 -1.10 2.06; H7 -1.90 0.51 1.93; Ta(s) -1.18 -0.42 -0.63"}, "run_times": ["a search for a fragment's poses with the learned potential PET-MAD (94 atoms): 149 s on 16 vCPUs (AMD EPYC).", "relaxations with a learned potential, and not DFT (94 atoms): 14 s on one shared H100.", "rev-vdW-DF2 relaxation of a slab, 6 runs (87 to 94 atoms): 36 to 396 s each on 16 vCPUs (AMD EPYC, Intel Xeon).", "rev-vdW-DF2 single point on a slab, with a search for lower electronic states, 3 runs (87 to 94 atoms): 24 to 363 s each on 16 vCPUs (AMD EPYC).", "r²SCAN+rVV10 single point on a slab, with a search for lower electronic states, 2 runs (87 to 94 atoms): 135 to 235 s each on 16 vCPUs (AMD EPYC).", "optB88-vdW single point on a slab, with a search for lower electronic states, 2 runs (87 to 94 atoms): 43 to 89 s each on 16 vCPUs (AMD EPYC).", "RPBE single point on a slab, with a search for lower electronic states, 2 runs (87 to 94 atoms): 48 to 588 s each on 16 vCPUs (AMD EPYC, Intel Xeon).", "rev-vdW-DF2 force constants of an adsorbate by finite differences in the DFT code, 2 runs (94 atoms): 513 to 567 s each on 16 vCPUs (AMD EPYC, Intel Xeon)."]}